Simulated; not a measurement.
{"formula": "Ba2PdSi", "space_group": "Amm2", "property": "electric field gradients and quadrupole couplings", "method": {"name": "r²SCAN", "program": "our DFT code", "known_error": "In our tests on 74 crystals, 83 quadrupole couplings of various elements lay typically 10% from the measured ones, and within 25% four times in five, though small ones can be far off."}, "notes": ["The gradients are for atoms at rest. Vzz is the tensor's principal value of largest size. A coupling is the size of eQVzz/h, for the isotope's tabulated quadrupole moment Q (Stone, IAEA, INDC(NDS)-0833, 2021). A site's number counts its element's sites in the structure's order.", "The gradient at Pd is what is left of large parts that cancel. In our repeats of gradients over 0.3 × 10²¹ V/m² that passed our other checks, our DFT code's and VASP's sizes differed by over a quarter at 3 of 36 sites of Pd and 12 of 55 of Pt."], "caution": "Some of these results are doubtful; see the notes after them.", "values": {"sites": {"Ba1": {"Vzz_1e21_V_per_m2": -5.32, "asymmetry": 0.21, "Vzz_axis": "along b", "isotope": "137Ba", "quadrupole_coupling_size_MHz": 30.3, "highest_NQR_line_MHz": 15.3}, "Ba2": {"Vzz_1e21_V_per_m2": 13.4, "asymmetry": 0.42, "Vzz_axis": "along a", "isotope": "137Ba", "quadrupole_coupling_size_MHz": 76.3, "highest_NQR_line_MHz": 39.3}, "Pd": {"Vzz_1e21_V_per_m2": -16.8, "asymmetry": 0.05, "isotope": "105Pd", "quadrupole_coupling_size_MHz": 267, "highest_NQR_line_MHz": 80.2}, "Si": {"Vzz_1e21_V_per_m2": -1.65, "asymmetry": 0.42}}}, "structure": {"cell": {"a": 4.602, "b": 5.122, "c": 10.825}, "sites": [["Ba", "2a", 0, 0, 0], ["Ba", "2b", 0.5, 0, 0.299], ["Pd", "2a", 0, 0, 0.6872], ["Si", "2b", 0.5, 0, 0.6127]], "relaxed_in": "r²SCAN", "starting_structure": "a calculated one from the Open Quantum Materials Database"}, "ground_state": {"method": "r²SCAN", "program": "our DFT code", "energy_above_hull_meV_per_atom": 48, "magnetic_order": "none"}, "notes_on_the_results": {"notes": ["At Pd and Si, a coarser mesh of k-points may change the gradient by up to a quarter, or by 0.04 × 10²¹ V/m² where it is small.", "The remaining notes are on the crystal's structure and ground state.", "Another structure of this formula, one from Alexandria in space group R3m, lies 23 meV per atom below the crystal."]}, "run_times": {"this_property": ["Our DFT code, r²SCAN single point with electric field gradients, 2 runs (4 atoms): 11 s (3,072 k-points) and 31 s (8,192 k-points) on 16 vCPUs (AMD EPYC)."]}}